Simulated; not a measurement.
{"formula": "Yb2Pd6In13", "space_group": "C2/m", "property": "plasma frequency and Fermi velocity", "method": {"name": "r²SCAN", "program": "The DFT code and BoltzTraP2 26.3.1", "known_error": "In our tests on 28 metals, its plasma frequencies missed the measured ones by 13% in the median and were mostly too high, most of all in the magnets Fe and FeSn, at 1.7 and 2.6 times the measured."}, "notes": ["BoltzTraP2 interpolated the bands from 2678 irreducible k-points. The sums over the Fermi surface are at 300 K, without spin–orbit coupling. The plasma frequency is Drude's, unscreened. All electrons are taken to have one mean free path λ, which isn't calculated. Correlations that make electrons heavier are left out.", "The remaining notes are on the crystal's structure and ground state.", "r²SCAN binds trivalent Yb too weakly, by about 0.6 eV for each Yb atom beyond its usual error, and divalent YbCl₂ by 0.4, in our tests against measurement. It also puts Yb's filled 4f levels too high, which narrows the gap of a compound of divalent Yb or closes it."], "caution": "The crystal's structure or ground state is in some doubt; see the notes after the results.", "structure": {"cell": {"a": 16.915, "b": 4.387, "c": 13.451, "beta": 118.73}, "sites": [["Yb", "4i", 0.1773, 0, 0.2715], ["Pd", "4i", 0.1156, 0, 0.9176], ["Pd", "4i", 0.181, 0, 0.7361], ["Pd", "4i", 0.3869, 0, 0.5953], ["In", "2a", 0, 0, 0], ["In", "4i", 0.0012, 0, 0.6722], ["In", "4i", 0.2021, 0, 0.54], ["In", "4i", 0.2987, 0, 0.1235], ["In", "4i", 0.3473, 0, 0.9238], ["In", "4i", 0.4069, 0, 0.4016], ["In", "4i", 0.4882, 0, 0.8274]], "relaxed_in": "r²SCAN", "starting_structure": "a measured one from the Crystallography Open Database"}, "values": {"plasma_frequency_eV": 3.86, "rms_fermi_velocity_1e5_m_per_s": 6.07, "resistivity_times_mean_free_path_1e-16_ohm_m2": 21.1, "lowest_plasma_frequency_eV": 2.45, "highest_plasma_frequency_eV": 5.24, "resistivity_times_mean_free_path_along_best_axis_1e-16_ohm_m2": 11.9, "resistivity_times_mean_free_path_along_worst_axis_1e-16_ohm_m2": 46.5}, "ground_state": {"method": "r²SCAN", "program": "dft", "energy_above_hull_meV_per_atom": 10, "magnetic_order": "none"}, "notes_on_the_results": {"notes": ["The plasma frequency is 5.24 eV along b, 3.37 at 3° from a and 2.45 at 3° from the normal to the ab plane, with a root mean square of 3.86. On their own k-mesh, these sums have 0.32 states per eV and atom at the Fermi level.", "The resistivity times λ is 11.9 × 10⁻¹⁶ Ω m² along b, 26.9 at 2° from a and 46.5 at 2° from the normal to the ab plane, with a harmonic mean of 21.1.", "The remaining notes are on the crystal's structure and ground state.", "Spin–orbit coupling takes the ground state's density of states at the Fermi level from 0.34 to 0.58 per eV per atom. So large a change may come from a sharp peak, and is then unreliable."]}, "run_times": {"this_property": ["r²SCAN single point with band energies, 13 runs (21 atoms, 108 k-points): from 33 s (bands at 64 k-points) to 2.3 min (bands at 320 k-points) on 16 vCPUs, summing to 19 min.", "BoltzTraP2, band interpolation and Boltzmann transport, 5 runs (21 atoms, 24 bands): from 7 s (392 irreducible k-points) to 46 s (2,678 irreducible k-points) on 4 vCPUs (AMD EPYC), summing to 83 s.", "Together these used 5.1 vCPU-hours."]}}